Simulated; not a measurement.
{"formula": "LiMgF3", "space_group": "R3c", "property": "relaxed structure and formation energy", "method": {"name": "r²SCAN", "program": "dft", "known_error": "On oxides and halides in our tests, it missed measured formation enthalpies by 0.07 eV per atom and volumes by 1% on average. Its competing phases and elements may have used any of our builds. Put on one zero, their energies agreed within 0.13 meV per atom in nine of ten, but about one magnetic run in fifty ended in another state."}, "notes": ["A learned potential took the relaxation's first steps, and DFT finished it. No distortion of lower symmetry was looked for, except any that an order of spins or orbitals brings, so the crystal may be unstable against one.", "The hull is built from a list of measured and predicted phases of these elements, in the same method. Most of those were relaxed by a learned potential and then loosely by DFT, which in a few left the potential's cell as it was.", "The formation energy is relative to bcc Li, hcp Mg and F₂ molecules.", "The gap of a halide in r²SCAN is typically 25 to 35% too narrow, by our tests."], "structure": {"cell": {"a": 5.003, "c": 13.645}, "sites": [["Li", "6a", 0, 0, 0], ["Mg", "6a", 0, 0, 0.2069], ["F", "18b", 0.0304, 0.3532, 0.2792]], "relaxed_in": "r²SCAN", "before_relaxation": {"source": "a calculated one, made by putting other elements into a structure from the Materials Project or the Crystallography Open Database and relaxing it with the learned potential PET-OMat", "space_group": "R3c", "cell": {"a": 5.101, "c": 13.806}, "sites": [["Li", "6a", 0, 0, 0], ["Mg", "6a", 0, 0, 0.2104], ["F", "18b", 0.0307, 0.352, 0.2831]]}}, "values": {"formation_energy_eV_per_atom": -3.557, "energy_above_hull_meV_per_atom": 13, "cohesive_energy_eV_per_atom": 4.74, "band_gap_eV": 8.75, "gap_is_direct": true, "least_direct_gap_eV": 8.75, "density_g_per_cm3": 2.97, "volume_Å3_per_atom": 9.86, "magnetic_order": "none", "dimensions_of_bonding": 3, "is_polar": true, "nearest_neighbours_Å": {"Li–F": 1.92, "Mg–F": 1.96}, "neighbours": {"Li": "6 F (3 at 1.92 and 3 at 2.18 Å) [LiF₆ octahedron, uneven bonds, angles 76 to 106°]", "Mg": "6 F (3 at 1.96 and 3 at 2.01 Å) [MgF₆ octahedron, angles 83 to 97°]", "F": "2 Li at 1.92 and 2.18 Å and 2 Mg at 1.96 and 2.01 Å"}, "shortest_distances_of_other_pairs_Å": {"Li–Mg": 2.82, "Li–Li": 3.68, "Mg–Mg": 3.68}, "lowest_mixture_of_other_formulas": [{"formula": "MgF2", "space_group": "P4_2/mnm", "share_of_atoms": 0.6, "formation_energy_eV_per_atom": -3.835, "structure_is_from": "the Materials Project"}, {"formula": "LiF", "space_group": "Fm-3m", "share_of_atoms": 0.4, "formation_energy_eV_per_atom": -3.171, "structure_is_from": "the Materials Project"}], "energy_above_that_mixture_meV_per_atom": 13}, "notes_on_the_results": {"notes": ["Through its 6 F, Li shares a face with 1 Mg, edges with 3 Mg, and corners with 6 Li (Li–F–Li 128°) and 3 Mg. Through its 6 F, Mg shares a face with 1 Li, edges with 3 Li, and corners with 3 Li and 6 Mg (Mg–F–Mg 136°).", "Another structure of this formula, one built by analogy with a form of NaMgF₃, in space group Pnma, lies 24 meV per atom above the crystal.", "No moments survive from a start with parallel spins.", "The band gap is direct, at Γ."]}, "run_times": {"relaxation_and_ground_state": ["r²SCAN single point, 2 runs (10 atoms): 5 s (432 k-points) and 7 s (108 k-points, spin-polarised) on 4 vCPUs (Intel Xeon 6975P-C).", "r²SCAN relaxation (10 atoms, 108 k-points, 6 steps): 7 s on 4 vCPUs (AMD EPYC 9R45).", "r²SCAN single point with band energies, 2 runs (10 atoms, 108 k-points): 6 s (bands at 65 k-points) and 12 s (bands at 3 k-points) on 4 vCPUs (AMD EPYC).", "Together these used 2.5 vCPU-minutes."]}}